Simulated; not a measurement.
{"title": "Dissociative adsorption, on bare Mo(110): ZnEt₂ dissociates at its bond to Et", "sort": "dissociative adsorption", "process": "Steps of this sort occur in chemical vapour and atomic layer deposition. These molecules and this surface are one of many combinations that were calculated for comparison, and need not be a working process.", "equation": "ZnEt₂ → ZnEt* + Et*", "notation": "A star marks what is bound to the surface. Et is ethyl.", "surface": "bare Mo(110)", "molecules": ["ZnEt₂, diethylzinc (DEZ)"], "series": [{"series": "on several surfaces: ZnEt₂ dissociates at its bond to Et", "what_changes": "the surface", "here": "bare Mo(110)"}, {"series": "on bare Mo(110): ZnEt₂ loses one Et after another, the first as it arrives from the gas", "what_changes": "the number of ligands already lost", "here": 0}], "method": {"slab": "The slab was cut from the bulk crystal, with 4 atomic layers. The lowest 2 are held at the bulk's places. The cell has r²SCAN+rVV10's own lattice constants. For this record DFT relaxed all but the 32 held atoms of the slab's 64 (Mo₆₄), in a periodic cell of 10.89 by 10.89 Å at 109° (1.12 nm²) that is 25 Å high.", "dft": "Plane-wave PAW DFT in our DFT code, with a cutoff of 510 eV (around which the plane waves fade out), a 3×3 mesh of k-points centred on Γ, Gaussian smearing of 0.2 eV and a dipole correction. Each gas is one molecule in a box, at the same cutoff. Structures were converged on r²SCAN+rVV10's own forces, to 0.03 eV/Å unless a doubt says otherwise, by our optimiser, in which a learned potential only chooses the next point. Each energy is then a single point with a search for lower electronic states, magnetic ones included. The values in rev-vdW-DF2 and RPBE are such single points on r²SCAN+rVV10's structures, and not those methods' own minima or saddles. RPBE has no dispersion term, so can put a state that dispersion binds, as it does a large adsorbed molecule, far too high.", "search": "Paths were searched with the potential PET-MAD (PET-MAD-S 1.6, learned from r²SCAN without spin), with D3(BJ) added. From 4 choices of reacting atoms it relaxed 224 poses with the bonds half made, tried to climb from 37 of them to saddles, and drove the bonds from 20 other starts, and found 15 paths, repeats included. The choices were of these sorts: over one Mo atom; with the molecule's Zn brought to a Mo atom bonded to ten Mo, and its C to a Mo atom bonded to ten Mo. A second learned potential made 182 further searches for saddles and relaxed 200 poses of the adsorbed gas. The path that is given began as the second potential's proposal. 8 of the lowest paths were then tried in DFT. The record gives one that runs downhill from the gas if there is one, and otherwise the lowest, preferring those without side reactions. Each saddle has a negative curvature in DFT, and was followed down on both sides. A lower path, or another reaction altogether, may exist. Any barrier between the gas and the path's start wasn't searched for in DFT.", "zero_point_terms": "They are harmonic, from the vibrations of 16 atoms at and around the reacting bonds, with all the others held. Each is for r²SCAN+rVV10's own states, and needn't suit a method whose value is between others.", "warnings": "The optimiser's points go through the program's interface for dynamics, which can warn of a trajectory's energy whenever the search jumps to an unrelated structure. A real change of electronic state at a given structure shows against its single point, and is then listed as a doubt."}, "known_errors": ["This sort of step missed our check against measurements. Against 10 barriers from the gas to the dissociation of H₂, CH₄ and NH₃ on elemental metals, derived from experiments, r²SCAN+rVV10 was off by 0.34 eV on average (55% of their mean size), and too low in 9. Of 24 differences over 0.3 eV between those cases, r²SCAN+rVV10 had the right sign in 24, and was off by 0.26 eV (35%) on average. Most of the references are for a rigid face, where ours relaxes. That of H₂ on Ru is on the way in from the gas, where ours is a later saddle. No precursor was checked.", "In 97 random steps of this kind, searched with one potential, a second search with twice the tries found a path more than 0.1 eV lower, or one with no barrier, in 16, where barriers averaged 0.9 eV. Three slower ones hadn't ended, and neither search can find a mechanism that wasn't among its routes.", "On our structures, mostly of non-metals, VASP's single points repeated 133 of r²SCAN+rVV10's barriers to 0.008 eV on average (1% of their mean size), and 159 reaction energies to 0.012 eV (1%). A finer k-mesh moved such values by under 0.01 eV on average (under 1%), and by 0.17 eV at most.", "Energies are electronic ones, extrapolated to no smearing, with no zero-point, thermal or entropy terms and no spin–orbit coupling. They hold for this slab and coverage, and the slab's size wasn't varied for this case."], "doubts": ["Some of these results are doubtful; see the notes after them."], "reacting_bonds": {"site_and_mechanism": "over one Mo atom", "bonds_to_break": ["Zn65–C74"], "pairs_that_the_search_drew_together": ["Zn65–Mo52", "C74–Mo52"]}, "outcome": "One saddle was found on the path.", "values": [{"quantity": "barrier", "definition": "The energy of the saddle less that of the path's start.", "eV": {"r²SCAN+rVV10": 0.02, "rev-vdW-DF2": 0.01, "RPBE": -0.05}, "agreement": "The slab's 2 methods with dispersion span 0.01 eV.", "zero_point_term_to_add_eV": {"r²SCAN+rVV10": -0.01}}, {"quantity": "saddle's energy from the gas", "definition": "The energy of the saddle less that of the reactants apart. It's negative where the saddle lies below the gas's level.", "eV": {"r²SCAN+rVV10": -2.02, "rev-vdW-DF2": -1.66, "RPBE": -0.4}, "agreement": "The slab's 2 methods with dispersion agree on the sign, and span 0.36 eV, or 18% of r²SCAN+rVV10's value. RPBE, without dispersion, has the same sign as r²SCAN+rVV10.", "zero_point_term_to_add_eV": {"r²SCAN+rVV10": -0.05}}, {"quantity": "reverse barrier", "definition": "The energy of the saddle less that of the path's end.", "eV": {"r²SCAN+rVV10": 0.78, "rev-vdW-DF2": 0.79, "RPBE": 0.69}, "agreement": "The slab's 2 methods with dispersion span 0.01 eV, or 1% of r²SCAN+rVV10's value.", "zero_point_term_to_add_eV": {"r²SCAN+rVV10": 0.02}}, {"quantity": "largest rise", "definition": "Each method's own largest rise from one state to a later one, between the reactants and the products, among the states that it calculated. In r²SCAN+rVV10 it's from the path's start to the saddle.", "eV": {"r²SCAN+rVV10": 0.02, "rev-vdW-DF2": 0.01, "RPBE": 0.0}, "agreement": "The slab's 2 methods with dispersion span 0.01 eV.", "zero_point_term_to_add_eV": {"r²SCAN+rVV10": -0.01}}, {"quantity": "adsorption energy", "definition": "The energy of the path's start less that of the reactants apart. It's negative where the gas binds, before it reacts. Only places near the reacting sites were searched.", "eV": {"r²SCAN+rVV10": -2.04, "rev-vdW-DF2": -1.67, "RPBE": -0.35}, "agreement": "The slab's 2 methods with dispersion agree on the sign, and span 0.37 eV, or 18% of r²SCAN+rVV10's value. RPBE, without dispersion, has the same sign as r²SCAN+rVV10.", "zero_point_term_to_add_eV": {"r²SCAN+rVV10": -0.04}}, {"quantity": "reaction energy", "definition": "The energy of the path's end less that of the reactants apart. It's negative where the step releases energy. The product is the minimum in which this path ends, and may not be the lowest.", "eV": {"r²SCAN+rVV10": -2.8, "rev-vdW-DF2": -2.46, "RPBE": -1.09}, "agreement": "The slab's 2 methods with dispersion agree on the sign, and span 0.34 eV, or 12% of r²SCAN+rVV10's value. RPBE, without dispersion, has the same sign as r²SCAN+rVV10.", "zero_point_term_to_add_eV": {"r²SCAN+rVV10": -0.06}}, {"quantity": "reaction energy to the lowest product found", "definition": "The same equation's energy, to the lowest product of a separate search over sites and conformers, which a learned potential proposed and DFT relaxed. No path to that product was calculated. This case's series take this value. Its route or site, before it relaxed: over one Mo atom. In it Zn65 is bonded to C74, Mo62, Mo51 and Mo50; C67 is bonded to H72, H71, C66, Mo52, Mo49 and Mo64.", "eV": {"r²SCAN+rVV10": -2.92, "rev-vdW-DF2": -2.57, "RPBE": -1.23}, "agreement": "The slab's 2 methods with dispersion agree on the sign, and span 0.35 eV, or 12% of r²SCAN+rVV10's value. RPBE, without dispersion, has the same sign as r²SCAN+rVV10."}], "rate_constants": {"about": "log₁₀ of rates in s⁻¹ over one saddle at one site, by harmonic transition-state theory. Each takes its method's energies, and r²SCAN+rVV10's quantum vibrations of the atoms that the zero-point terms cover, with those under 50 cm⁻¹ raised to that. The spread is that of the methods with dispersion. It isn't the whole error, since tunnelling, other paths, anharmonic motion and the other atoms' entropy are left out. None is given where a barrier is too low for the theory, or from a molecule that the method binds by under 3kT. They haven't been checked against measurements, and aren't rates of growth or etching.", "tables": [{"of": "Backwards from the path's end over the saddle.", "rates": [{"celsius": 100, "log10_per_second": {"r²SCAN+rVV10": 2.1, "rev-vdW-DF2": 1.9, "RPBE": 3.3}, "spread_in_decades": 0.2}, {"celsius": 200, "log10_per_second": {"r²SCAN+rVV10": 4.4, "rev-vdW-DF2": 4.3, "RPBE": 5.4}, "spread_in_decades": 0.1}, {"celsius": 300, "log10_per_second": {"r²SCAN+rVV10": 5.9, "rev-vdW-DF2": 5.8, "RPBE": 6.7}, "spread_in_decades": 0.1}, {"celsius": 400, "log10_per_second": {"r²SCAN+rVV10": 7.0, "rev-vdW-DF2": 6.9, "RPBE": 7.7}, "spread_in_decades": 0.1}]}]}, "states": {"about": "All of these are r²SCAN+rVV10's, unless a key names another method. An atom's number is its place in the cell, and a bonded neighbour is any atom within about 1.3 times the sum of the covalent radii, which at a saddle can be a mere contact. Energies count from the surface before the step, with any arriving gas far away. An imaginary wavenumber is from DFT's curvature along a direction that the optimiser's model gave, so its size is a lower limit. Where a molecule has no bound empty level, its LUMO is a state of its box. A d band's centre is taken from 10 eV below the Fermi level to 5 eV above. The dipole is the whole cell's, and is positive where its positive end is on top.", "in_order": [{"state": "the surface before the step", "is": "a minimum", "bonded_neighbours_Å": {"Mo52": "10 Mo at 2.65 to 3.14"}, "bader_charges_e": {"Mo52": -0.07}, "work_function_eV": 4.74, "d_band_centres_from_the_fermi_level_eV": {"Mo52": -0.34}, "dipole_e_Å": 0.08}, {"state": "the arriving gas", "is": "a molecule of ZnC₄H₁₀", "lengths_Å": {"Zn65–C74": 1.93}, "bonded_neighbours_Å": {"Zn65": "C67 1.93, C74 1.93", "C74": "H79 1.10, H78 1.10, C73 1.53, Zn65 1.93"}, "bader_charges_e": {"Zn65": 0.78, "C74": -0.31}, "homo_lumo_gap_eV": {"r²SCAN+rVV10": 5.15}}, {"state": "the path's start", "is": "a minimum", "energy_eV": -2.04, "lengths_Å": {"Zn65–C74": 2.19, "Zn65–Mo52": 2.57, "C74–Mo52": 2.38}, "bonded_neighbours_Å": {"Mo52": "C74 2.38, Zn65 2.57, 10 Mo at 2.73 to 3.22", "Zn65": "C67 1.98, C74 2.19, Mo63 2.57, Mo52 2.57, Mo51 3.05, Mo64 3.08", "C74": "H78 1.10, H79 1.12, C73 1.52, Zn65 2.19, Mo52 2.38"}, "bader_charges_e": {"Mo52": 0.22, "Zn65": 0.37, "C74": -0.39, "sum over the atoms from the gas": -0.43}, "work_function_eV": 4.18, "dipole_e_Å": 0.41, "other_bonds_since_the_reactants": "Mo49–H77, Mo51–Zn65, Mo63–Zn65 and Mo64–Zn65 formed"}, {"state": "the saddle", "is": "a saddle", "energy_eV": -2.02, "lengths_Å": {"Zn65–C74": 2.32, "Zn65–Mo52": 2.61, "C74–Mo52": 2.32}, "imaginary_wavenumber_per_cm": 44, "bonded_neighbours_Å": {"Mo52": "C74 2.32, Zn65 2.61, 10 Mo at 2.72 to 3.20", "Zn65": "C67 1.97, C74 2.32, Mo63 2.61, Mo52 2.61, Mo51 3.07, Mo64 3.07", "C74": "H78 1.11, H79 1.11, C73 1.53, Zn65 2.32, Mo52 2.32"}, "bader_charges_e": {"Mo52": 0.23, "Zn65": 0.36, "C74": -0.38, "sum over the atoms from the gas": -0.46}, "work_function_eV": 4.31, "dipole_e_Å": 0.33, "other_bonds_since_the_reactants": "Mo51–Zn65, Mo63–Zn65 and Mo64–Zn65 formed"}, {"state": "the path's end", "is": "a minimum", "energy_eV": -2.8, "lengths_Å": {"Zn65–C74": 3.58, "Zn65–Mo52": 2.78, "C74–Mo52": 2.45}, "bonded_neighbours_Å": {"Mo52": "H79 2.07, C74 2.45, 10 Mo at 2.69 to 3.20, Zn65 2.78", "Zn65": "C67 1.97, Mo63 2.69, Mo64 2.77, Mo52 2.78", "C74": "H78 1.12, H79 1.14, C73 1.52, Mo56 2.32, Mo53 2.33, Mo52 2.45"}, "bader_charges_e": {"Mo52": 0.14, "Zn65": 0.24, "C74": -0.49, "sum over the atoms from the gas": -0.67}, "work_function_eV": 4.29, "dipole_e_Å": 0.34, "other_bonds_since_the_reactants": "Mo52–H79, Mo53–C73, Mo53–C74, Mo53–H77, Mo56–C74, Mo56–H78, Mo63–Zn65 and Mo64–Zn65 formed"}]}, "structures": {"about": "Positions in Å of the reacting groups and the atoms that hold them, with the vacuum along +z. The slab is periodic in its plane, so two bonded atoms may be printed a cell apart. The minima and saddles are r²SCAN+rVV10's.", "the path's start": "Mo49 3.63 5.15 12.63; Mo51 5.45 0.01 12.59; Mo52 4.55 2.59 12.73; Mo53 6.38 5.15 12.54; Mo56 7.29 2.57 12.58; Mo63 2.69 -0.04 12.61; Mo64 1.80 2.55 12.57; Zn65 3.59 1.21 14.68; C66 3.88 -0.97 16.60; C67 2.81 -0.08 15.97; H68 4.34 -1.62 15.85; H69 4.68 -0.40 17.07; H70 3.45 -1.62 17.37; H71 2.32 0.56 16.71; H72 2.02 -0.68 15.52; C73 3.90 4.38 15.40; C74 4.64 3.09 15.06; H75 2.82 4.26 15.37; H76 4.18 4.79 16.38; H77 4.19 5.22 14.71; H78 5.73 3.26 15.05; H79 4.55 2.43 15.96", "the saddle": "Mo49 3.63 5.17 12.63; Mo51 5.45 -0.01 12.58; Mo52 4.54 2.58 12.71; Mo53 6.39 5.16 12.52; Mo56 7.28 2.57 12.60; Mo63 2.70 -0.03 12.59; Mo64 1.82 2.56 12.59; Zn65 3.59 1.20 14.70; C66 4.06 -0.82 16.75; C67 3.02 0.20 16.31; H68 4.20 -1.59 15.99; H69 5.04 -0.37 16.93; H70 3.76 -1.32 17.68; H71 2.85 0.96 17.08; H72 2.06 -0.27 16.11; C73 4.32 4.30 15.40; C74 5.01 3.02 14.94; H75 3.24 4.16 15.54; H76 4.73 4.70 16.34; H77 4.47 5.15 14.69; H78 6.10 3.18 14.90; H79 4.95 2.30 15.78", "the path's end": "Mo49 3.55 5.18 12.56; Mo51 5.45 0.00 12.59; Mo52 4.54 2.62 12.66; Mo53 6.35 5.10 12.71; Mo56 7.33 2.54 12.60; Mo63 2.72 -0.02 12.57; Mo64 1.84 2.57 12.62; Zn65 3.17 1.45 14.78; C66 5.06 0.31 16.65; C67 3.81 1.19 16.62; H68 4.86 -0.69 16.24; H69 5.87 0.73 16.05; H70 5.44 0.17 17.66; H71 4.00 2.17 17.06; H72 3.00 0.74 17.20; C73 6.12 4.73 15.17; C74 6.11 3.46 14.34; H75 5.24 4.81 15.80; H76 7.03 4.83 15.77; H77 6.06 5.73 14.59; H78 6.92 2.77 14.72; H79 5.16 2.89 14.61"}, "notes_on_the_results": {"doubts": ["At the saddle none of the step's own bonds is clearly forming or breaking: each is either well beyond a bond's length or little changed by the unstable mode, in which H76 moves most. So it's either a very loose saddle or that of another motion on the way, such as a group's turning. Values that rest on it are this path's, and a better path may lie lower."]}, "run_times": ["search for the step's paths with the learned potential PET-MAD and D3(BJ) (79 atoms): 2,534 s on 16 vCPUs (AMD EPYC).", "first guesses at the step's saddles with the learned potential PET-MAD and D3(BJ) (79 atoms): 261 s on 16 vCPUs (AMD EPYC).", "searches for saddles and their ends with a learned potential, and not DFT, 3 runs (79 atoms): 40 to 248 s each on one shared H100.", "turning groups about their bonds, with no energies: 2 s on 4 vCPUs (Intel Xeon).", "relaxations with a learned potential, and not DFT, 2 runs (79 atoms): 41 to 67 s each on one shared H100.", "checks of the proposed structures with the learned potential PET-MAD and D3(BJ), 2 runs (79 atoms): 18 to 94 s each on 8 vCPUs (Intel Xeon).", "r²SCAN+rVV10 relaxation in our DFT code, with the learned potential PET-MAD choosing the steps, 9 runs (64 to 79 atoms): 136 to 445 s each on 16 vCPUs (AMD EPYC, Intel Xeon).", "r²SCAN+rVV10 single point in our DFT code, with a search for lower electronic states, 12 runs (64 to 79 atoms): 494 to 1,164 s each on 16 vCPUs (AMD EPYC, Intel Xeon).", "r²SCAN+rVV10 relaxation of a molecule in our DFT code, with the learned potential PET-MAD choosing the steps (15 atoms): 26 s on 8 vCPUs (AMD EPYC).", "r²SCAN+rVV10 single point of a molecule in our DFT code, with a search for lower electronic states (15 atoms): 30 s on 8 vCPUs (AMD EPYC).", "r²SCAN+rVV10 search for saddles and their ends in our DFT code, with the learned potential PET-MAD choosing the steps (79 atoms): 10,025 s on 16 vCPUs (AMD EPYC).", "search for the lowest product with the learned potential PET-MAD and D3(BJ) (79 atoms): 322 s on 16 vCPUs (AMD EPYC).", "rev-vdW-DF2 single point in our DFT code, with a search for lower electronic states, 2 runs (64 to 79 atoms): 246 to 353 s each on 16 vCPUs (AMD EPYC).", "RPBE single point in our DFT code, with a search for lower electronic states, 2 runs (64 to 79 atoms): 235 to 342 s each on 16 vCPUs (AMD EPYC).", "rev-vdW-DF2 single point of a molecule in our DFT code, with a search for lower electronic states (15 atoms): 25 s on 8 vCPUs (Intel Xeon).", "RPBE single point of a molecule in our DFT code, with a search for lower electronic states (15 atoms): 13 s on 8 vCPUs (Intel Xeon).", "rev-vdW-DF2 single points on 3 structures in our DFT code, with a search for lower electronic states (79 atoms): 937 s on 16 vCPUs (AMD EPYC).", "RPBE single points on 3 structures in our DFT code, with a search for lower electronic states (79 atoms): 1,121 s on 16 vCPUs (Intel Xeon).", "r²SCAN+rVV10 force constants by finite differences in our DFT code, 4 runs (64 to 79 atoms): 239 to 4,991 s each on 16 vCPUs (AMD EPYC, Intel Xeon).", "r²SCAN+rVV10 force constants by finite differences in our DFT code (15 atoms): 472 s on 8 vCPUs (Intel Xeon)."]}